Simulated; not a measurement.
{"formula": "CdSnSbP", "space_group": "Cc", "property": "point defect", "of": {"defect": "P on Sb's site"}, "method": {"name": "DD-RSH-CAM supercell at one k-point, with the atoms held where r²SCAN+rVV10 left them after a search in PBEsol, and corrected for its size", "program": "VASP 6.6.1, with our DFT code for the band gap and the permittivities, and pydefect 0.10.1 for the correction", "known_error": "This sort of defect wasn't checked systematically, but donors' levels deeper than 0.1 eV were 0.4 eV from measured ones on average, and anion vacancies' 0.2 eV."}, "notes": ["Those differ slightly, which adds to the error of any difference between the runs, and can by itself fail a check.", "An electron that might trap itself beside it wasn't sought. Only the nearest neighbours are listed, so longer bonds may be left out."], "caution": "Some of these results are doubtful; see the notes after them.", "values": {"host_band_gap_eV": 0.58, "stable_charges": [0], "transition_levels": []}, "structure": {"cell": {"a": 8.801, "b": 8.81, "c": 7.432, "beta": 125.24}, "sites": [["Cd", "4a", 0, 0.1485, 0], ["Sn", "4a", 0.0355, 0.3877, 0.5012], ["Sb", "4a", 0.1457, 0.121, 0.7504], ["P", "4a", 0.1446, 0.3806, 0.251]], "relaxed_in": "r²SCAN+rVV10", "starting_structure": "a calculated one from the Open Quantum Materials Database"}, "ground_state": {"method": "r²SCAN+rVV10", "program": "our DFT code", "energy_above_hull_meV_per_atom": 20, "magnetic_order": "none"}, "notes_on_the_results": {"notes": ["Charges from +2 to −2 were calculated, in a supercell of 48 atoms whose images lie 11.5 Å apart. There, at one mean-value k-point, away from Γ, VASP relaxed 18 defect structures with PBEsol, and then, with r²SCAN+rVV10, the best at each charge that the defect held. A relaxation stops, often at its first step in the second functional, once it is predicted to gain under 4 meV more in the first or 8 meV in the second, and that gain is counted. One that runs out of steps may have up to 50 meV left. The size correction (after Kumagai and Oba) uses a static permittivity of 13.7 to 14.7 by axis, from our DFT code's perturbation theory with r²SCAN. That functional gives this crystal a direct gap of only 0.31 eV, so the permittivity is a rough one, from a coarse k-mesh that avoids the points of high symmetry.", "VASP then ran DD-RSH-CAM on one of the defect's structures and on the perfect cell, with the atoms held. Those are the states that were stable in r²SCAN or might become so, and the hybrid hasn't tested any other charge. The valence-band top is the perfect cell's highest level, moved by r²SCAN's step from its k-point to the true top, and the gap of 0.6 eV is DD-RSH-CAM's by our DFT code. These values leave out spin–orbit coupling, which narrows the ground state's gap by 0.07 eV. DD-RSH-CAM's share of exact exchange falls from 100% at short range to 7% at long range, which is the inverse of the crystal's electronic permittivity, and is half way between at 0.4 Å.", "The defect is neutral at every Fermi level, with no level found in the gap. No positive state was found to be stable in the gap. No negative state was found to be stable in the gap.", "Counting from the valence-band top, the study from r²SCAN+rVV10's energies, in HSE06's gap of 0.6 eV, has no level in the gap.", "At a charge of 0, it has 2 Sn at 2.58 Å and 2 Cd at 2.62 Å, where Sb had 2 Sn at 2.80 Å and 2 Cd at 2.82 Å.", "The remaining notes are on the crystal's structure and ground state.", "In r²SCAN+rVV10, a gap as narrow as this crystal's is often half the real one, or less."]}, "run_times": {"this_property": ["Our DFT code, r²SCAN DFPT permittivity and Born charges with their ground state (8 atoms, 180 k-points, further k-points of its own for the field's response): 3.2 min on 16 vCPUs (AMD EPYC).", "Our DFT code, RPA@r²SCAN dielectric matrix at one q-point with its ground state (8 atoms, 2 k-points, 982 empty bands, 150 eV screening cutoff): 18 s on 16 vCPUs (AMD EPYC).", "Our DFT code, DD-RSH-CAM single point (8 atoms, 75 k-points): 2.1 min on 16 vCPUs (AMD EPYC).", "Our DFT code, DD-RSH-CAM's screened stand-in single point with band energies, 2 runs (8 atoms, 75 k-points): 3.0 min (bands at 4 k-points) and 3.9 min (bands at 5 k-points) on 16 vCPUs (AMD EPYC).", "Our DFT code, r²SCAN single point, 2 runs (8 atoms): 9 s (36 k-points) and 16 s (180 k-points) on 4 vCPUs (Intel Xeon 6975P-C).", "Our DFT code, r²SCAN single point with band energies, 5 runs (8 atoms): from 8 s (100 k-points, bands at 1 k-point) to 52 s (100 k-points, bands at 177 k-points) on 4 vCPUs, summing to 1.8 min.", "Our DFT code, HSE06 single point with band energies (8 atoms, 75 k-points, bands at 4 k-points): 2.3 min on 16 vCPUs (AMD EPYC).", "Our DFT code, r²SCAN DFPT permittivity and Born charges with their ground state (8 atoms, 32 k-points): 2.9 min on 4 vCPUs (AMD EPYC 9R45).", "Our DFT code, r²SCAN DFPT Γ-point phonons with their ground state (8 atoms, 32 k-points): 21 min on 4 vCPUs (AMD EPYC 9R45).", "pydefect, finite-size charge corrections, 17 runs: 2 to 3 s each on 4 vCPUs (AMD EPYC), summing to 41 s.", "Its runs, timed or not, include those on the perfect crystal, and the semilocal search for the defect's structures."]}}